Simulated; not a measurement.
{"formula": "C12H18MnO14S2", "space_group": "P-1", "property": "electric field gradients and quadrupole couplings", "method": {"name": "r²SCAN+U+rVV10 (U = 1.7 eV on Mn)", "program": "dft", "known_error": "In our tests on 74 crystals, none a known magnet or with a U, 83 quadrupole couplings lay typically 10% from the measured ones, but small ones can be far off, and in four salts with nearly degenerate d orbitals Fe's Mössbauer splittings were mostly 1.6 to 3 times too large."}, "notes": ["The gradients are for atoms at rest. Vzz is the tensor's principal value of largest size. A coupling is the size of eQVzz/h, for the isotope's tabulated quadrupole moment Q (Stone, IAEA, INDC(NDS)-0833, 2021). A site's number counts its element's sites in the structure's order.", "The gradients are those of the magnetic state, whose order, uneven filling of the orbitals or slight distortion can give a site a gradient or an asymmetry that the structure's symmetry forbids. Where it makes a site's atoms differ, the largest is given. An NQR line leaves out the hyperfine field of that order, which would split it.", "Our tests had no ²H. Where water or a CH₃, NH₃ or NH₄ group turns, a measured coupling is an average, and can be far smaller.", "The remaining notes are on the crystal's structure and ground state.", "In our tests on oxides of divalent Mn or Ni, the gap in r²SCAN with a U was mostly too narrow, by up to 1.8 eV.", "r²SCAN+U+rVV10 can choose the wrong magnetic order, or give one to a crystal that really has none."], "caution": "Some of these results are doubtful; see the notes after them.", "values": {"sites": {"Mn": {"Vzz_1e21_V_per_m2": -3.47, "asymmetry": 0.36, "Vzz_axis": "towards a neighbouring O", "isotope": "55Mn", "quadrupole_coupling_size_MHz": 27.7, "highest_NQR_line_MHz": 8.1}, "H1": {"Vzz_1e21_V_per_m2": 2.78, "asymmetry": 0.07, "isotope": "2H", "quadrupole_coupling_size_MHz": 0.192, "highest_NQR_line_MHz": 0.148}, "H2": {"Vzz_1e21_V_per_m2": 3.81, "asymmetry": 0.14, "isotope": "2H", "quadrupole_coupling_size_MHz": 0.264, "highest_NQR_line_MHz": 0.207}, "H3": {"Vzz_1e21_V_per_m2": 3.39, "asymmetry": 0.15, "isotope": "2H", "quadrupole_coupling_size_MHz": 0.235, "highest_NQR_line_MHz": 0.185}, "H4": {"Vzz_1e21_V_per_m2": 2.92, "asymmetry": 0.06, "isotope": "2H", "quadrupole_coupling_size_MHz": 0.202, "highest_NQR_line_MHz": 0.154}, "H5": {"Vzz_1e21_V_per_m2": 3.34, "asymmetry": 0.16, "isotope": "2H", "quadrupole_coupling_size_MHz": 0.231, "highest_NQR_line_MHz": 0.182}, "H6": {"Vzz_1e21_V_per_m2": 3.52, "asymmetry": 0.12, "isotope": "2H", "quadrupole_coupling_size_MHz": 0.243, "highest_NQR_line_MHz": 0.19}, "H7": {"Vzz_1e21_V_per_m2": 0.87, "asymmetry": 0.54, "isotope": "2H", "quadrupole_coupling_size_MHz": 0.06, "highest_NQR_line_MHz": 0.053}, "H8": {"Vzz_1e21_V_per_m2": 3.62, "asymmetry": 0.12, "isotope": "2H", "quadrupole_coupling_size_MHz": 0.25, "highest_NQR_line_MHz": 0.195}, "H9": {"Vzz_1e21_V_per_m2": 3.1, "asymmetry": 0.17, "isotope": "2H", "quadrupole_coupling_size_MHz": 0.215, "highest_NQR_line_MHz": 0.17}, "C1": {"Vzz_1e21_V_per_m2": -2.77, "asymmetry": 0.24}, "C2": {"Vzz_1e21_V_per_m2": 2.39, "asymmetry": 0.32}, "C3": {"Vzz_1e21_V_per_m2": -1.63, "asymmetry": 0.58}, "C4": {"Vzz_1e21_V_per_m2": 1.62, "asymmetry": 0.67}, "C5": {"Vzz_1e21_V_per_m2": 3.49, "asymmetry": 0.64}, "C6": {"Vzz_1e21_V_per_m2": 3.31, "asymmetry": 0.33}, "O1": {"Vzz_1e21_V_per_m2": -15.0, "asymmetry": 0.69, "isotope": "17O", "quadrupole_coupling_size_MHz": 9.27, "highest_NQR_line_MHz": 2.58}, "O2": {"Vzz_1e21_V_per_m2": -12.8, "asymmetry": 0.86, "isotope": "17O", "quadrupole_coupling_size_MHz": 7.95, "highest_NQR_line_MHz": 2.15}, "O3": {"Vzz_1e21_V_per_m2": -14.2, "asymmetry": 0.64, "isotope": "17O", "quadrupole_coupling_size_MHz": 8.78, "highest_NQR_line_MHz": 2.47}, "O4": {"Vzz_1e21_V_per_m2": 11.5, "asymmetry": 0.07, "isotope": "17O", "quadrupole_coupling_size_MHz": 7.09, "highest_NQR_line_MHz": 2.12}, "O5": {"Vzz_1e21_V_per_m2": 10.7, "asymmetry": 0.67, "isotope": "17O", "quadrupole_coupling_size_MHz": 6.63, "highest_NQR_line_MHz": 1.85}, "O6": {"Vzz_1e21_V_per_m2": -13.4, "asymmetry": 0.4, "isotope": "17O", "quadrupole_coupling_size_MHz": 8.29, "highest_NQR_line_MHz": 2.41}, "O7": {"Vzz_1e21_V_per_m2": -12.2, "asymmetry": 0.67, "isotope": "17O", "quadrupole_coupling_size_MHz": 7.52, "highest_NQR_line_MHz": 2.1}, "S": {"Vzz_1e21_V_per_m2": 15.2, "asymmetry": 0.27, "isotope": "33S", "quadrupole_coupling_size_MHz": 25.6, "highest_NQR_line_MHz": 12.9}}}, "structure": {"cell": {"a": 6.432, "b": 8.048, "c": 9.721, "alpha": 65.9, "beta": 86.64, "gamma": 79.98}, "sites": [["Mn", "1a", 0, 0, 0], ["H", "2i", -0.0042, 0.4672, 0.7415], ["H", "2i", 0.0759, 0.0703, 0.2548], ["H", "2i", 0.1243, 0.0321, 0.7074], ["H", "2i", 0.2422, 0.55, 0.9009], ["H", "2i", 0.3315, 0.1746, 0.0144], ["H", "2i", 0.3053, 0.74, 0.1816], ["H", "2i", 0.2906, 0.1583, 0.4319], ["H", "2i", 0.3227, 0.7155, 0.031], ["H", "2i", 0.3595, 0.1476, 0.8612], ["C", "2i", 0.1257, 0.5429, 0.6997], ["C", "2i", 0.2558, 0.5872, 0.7811], ["C", "2i", 0.3997, 0.7119, 0.5418], ["C", "2i", 0.4133, 0.6847, 0.6925], ["C", "2i", 0.4383, 0.2509, 0.2371], ["C", "2i", 0.4715, 0.2027, 0.5912], ["O", "2i", 0.0248, 0.9754, 0.786], ["O", "2i", 0.2216, 0.7262, 0.1072], ["O", "2i", 0.269, 0.1283, 0.9502], ["O", "2i", 0.2837, 0.1731, 0.3159], ["O", "2i", 0.3116, 0.1374, 0.5741], ["O", "2i", 0.4614, 0.2712, 0.1044], ["O", "2i", 0.4774, 0.8012, 0.2855], ["S", "2i", 0.1917, 0.6207, 0.5147]], "relaxed_in": "r²SCAN+U+rVV10 (U = 1.7 eV on Mn)", "starting_structure": "a measured one from the Crystallography Open Database"}, "ground_state": {"method": "r²SCAN+U+rVV10", "program": "dft", "energy_above_hull_meV_per_atom": 106, "magnetic_order": "ferromagnetic", "kind_of_order_is_decided_in_this_method": false}, "notes_on_the_results": {"notes": ["By Löwdin's projections, Mn's d orbitals hold 5.19 electrons, and dxy + dx²−y² − (dxz + dyz)/2 − dz² is −0.01, with z along the axis of Vzz. These counts move charge from anions to cations, so they compare only between sites with like neighbours, and to about 0.03 electron. A positive imbalance makes Vzz more positive, but uneven p orbitals, which aren't counted, often outweigh it.", "Where the asymmetry is near 1, Vzz's sign and axis say little.", "The remaining notes are on the crystal's structure and ground state.", "Its volume ends 8% smaller than in the measured structure from which it began. The calculation leaves out thermal and zero-point expansion.", "The magnetic order is undecided, since the lowest states are too close to rank with confidence."]}, "run_times": {"this_property": ["r²SCAN+U+rVV10 single point with electric field gradients (47 atoms, 96 k-points, spin-polarised): 78 s on 16 vCPUs (AMD EPYC).", "r²SCAN+U+rVV10 single point (47 atoms, 96 k-points, spin-polarised): 1.7 min on 16 vCPUs (AMD EPYC).", "Together these used 48 vCPU-minutes."]}}